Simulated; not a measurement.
{"formula": "Ga2O3", "space_group": "C2/m", "property": "lattice thermal conductivity", "of": {"temperature_K": 600}, "method": {"name": "the phonons' Boltzmann equation with three-phonon, four-phonon and isotope scattering, and wave-like tunnelling between branches, on forces from r²SCAN", "program": "The DFT code, phono3py 4.13 and FourPhonon 1.3, with our own scripts for the force constants", "known_error": "In our test of r²SCAN near 300 K on 44 crystals that are bonded in three dimensions, it lay typically 13% above single crystals' measured values and 50% above polycrystals', and one in ten was off by a factor of 2."}, "notes": ["The conductivity is a mean over directions, for the perfect lattice as it is at 0 K, whether or not that survives to this temperature.", "The force constants were fitted to the forces in 142 randomly displaced supercells, with Born charges found by perturbation theory with r²SCAN.", "The strongest bonds set the cubic forces' share, which says little of a loosely held atom.", "The carriers' medians are weighted by the heat that each mode carries, and that of the free path needn't be the product of the other two. These medians follow whichever modes still carry the heat, so more scattering can raise them.", "Branches are counted from the lowest at each wavevector.", "The phonons' mesh has 918 wavevectors, and a listed mode's share of the heat is that of all its equivalent wavevectors together. The modes nearest Γ also stand for the longer waves that the mesh misses, so their shares, and those of the lowest frequencies, depend on the mesh.", "Tunnelling between branches is in the conductivity, and is left out of the shares of the heat and of the medians. Tunnelling isn't calculated again for any figure in grains, with one isotope or without four-phonon scattering.", "The grains' walls are taken to scatter every phonon.", "Wavevectors q are in the reciprocal axes of the conventional cell.", "The remaining notes are on the crystal's structure and ground state.", "The gap in r²SCAN is typically 20 to 30% too narrow, by our tests."], "structure": {"cell": {"a": 12.257, "b": 3.039, "c": 5.808, "beta": 103.8}, "sites": [["Ga", "4i", 0.0905, 0, 0.2948], ["Ga", "4i", 0.3413, 0, 0.1855], ["O", "4i", 0.1642, 0, 0.6091], ["O", "4i", 0.1733, 0, 0.0635], ["O", "4i", 0.4963, 0, 0.7562]], "relaxed_in": "r²SCAN", "starting_structure": "a measured one from the Crystallography Open Database"}, "values": {"conductivity_W_per_m_K": 8.0, "conductivity_by_axis_W_per_m_K": {"a": 6.2, "b": 10, "c": 7.6}, "isotopically_pure_conductivity_W_per_m_K": 8.1, "conductivity_in_100_nm_grains_W_per_m_K": 5.7, "lattice_thermal_diffusivity_mm2_per_s": 2.2, "isochoric_heat_capacity_MJ_per_m3_K": 3.61, "heat_carriers": {"median_free_path_nm": 27, "median_speed_km_per_s": 3.6, "median_lifetime_ps": 7.0, "percent_of_heat_capacity_that_carries_half_the_heat": 0.78}, "frequency_below_which_heat_is_carried_cm-1": {"50%": 79, "90%": 233}, "percent_of_heat_by_frequency_cm-1": {"0 to 50": 23, "50 to 100": 38, "100 to 150": 16, "150 to 200": 8, "200 to 250": 6, "250 to 300": 3, "300 to 350": 1, "over 350": 4}, "percent_of_heat_by_branch": {"1": 21, "2": 29, "3": 20, "4": 5, "5": 4, "6": 3, "7 to 30": 18}, "modes_that_carry_the_most_heat": [{"branch": 3, "at": "q = (0, 0, 1/9)", "equivalent_wavevectors": 2, "frequency_cm-1": 50, "speed_km_per_s": 7.5, "lifetime_ps": 37, "percent_of_heat": 3.7}, {"branch": 2, "at": "q = (0, 0, 1/9)", "equivalent_wavevectors": 2, "frequency_cm-1": 23, "speed_km_per_s": 3.6, "lifetime_ps": 130, "percent_of_heat": 3.0}, {"branch": 1, "at": "q = (0, 1/17, 1/9)", "equivalent_wavevectors": 4, "frequency_cm-1": 34, "speed_km_per_s": 4.0, "lifetime_ps": 45, "percent_of_heat": 2.4}, {"branch": 1, "at": "q = (1/3, 0, 0)", "equivalent_wavevectors": 2, "frequency_cm-1": 36, "speed_km_per_s": 3.8, "lifetime_ps": 58, "percent_of_heat": 2.2}, {"branch": 2, "at": "q = (0, 1/17, 0)", "equivalent_wavevectors": 2, "frequency_cm-1": 27, "speed_km_per_s": 4.2, "lifetime_ps": 66, "percent_of_heat": 2.1}, {"branch": 3, "at": "q = (0, 1/17, 0)", "equivalent_wavevectors": 2, "frequency_cm-1": 49, "speed_km_per_s": 7.5, "lifetime_ps": 18, "percent_of_heat": 1.8}, {"branch": 2, "at": "q = (0, 1/17, 1/9)", "equivalent_wavevectors": 4, "frequency_cm-1": 43, "speed_km_per_s": 4.5, "lifetime_ps": 25, "percent_of_heat": 1.7}, {"branch": 2, "at": "q = (1/3, 0, 0)", "equivalent_wavevectors": 2, "frequency_cm-1": 38, "speed_km_per_s": 4.0, "lifetime_ps": 40, "percent_of_heat": 1.6}], "heat_capacity_weighted_anharmonic_linewidth_percent_of_frequency": 3.0, "cubic_forces_at_classical_thermal_displacements_percent_of_harmonic": 20, "four_phonon_percent_of_heat_carrying_phonons_scattering": 10, "tunnelling_percent_of_conductivity": 7}, "measured": ["The measured thermal conductivity of the lattice is 11 W/(m K), along a, at room temperature, by the 2ω method, on a Mg-doped single crystal (Handwerg et al., arXiv:1506.05294, 2015). In this crystal's measurements the axes have been renamed where needed, so that a, b and c should be those of about 12.21, 3.04 and 5.80 Å. The papers and the calculated cell may name them otherwise.", "The measured thermal conductivity of the lattice is 29 W/(m K), along b, at room temperature, by the 2ω method, on a Mg-doped single crystal (Handwerg et al., arXiv:1506.05294, 2015). In this crystal's measurements the axes have been renamed where needed, so that a, b and c should be those of about 12.21, 3.04 and 5.80 Å. The papers and the calculated cell may name them otherwise.", "Another published value of the thermal conductivity of the lattice is 22.5 W/(m K), along b, at room temperature, by time-domain thermoreflectance, on a single crystal (Jiang et al., arXiv:1809.04762, 2018). In this crystal's measurements the axes have been renamed where needed, so that a, b and c should be those of about 12.21, 3.04 and 5.80 Å. The papers and the calculated cell may name them otherwise.", "Defects scatter too, so a real sample's value tends to lie below a perfect crystal's."], "ground_state": {"method": "r²SCAN", "program": "dft", "energy_above_hull_meV_per_atom": 0, "magnetic_order": "none"}, "notes_on_the_results": {"notes": ["The conductivity would be 11% higher without four-phonon scattering, and 1% lower in the relaxation-time approximation.", "Our own correction for the longest sound waves, which phono3py's mesh samples poorly, gives 13% of the conductivity.", "A separate calculation of its harmonic spectrum, by frozen waves, found no imaginary mode at its own wavevectors."]}, "run_times": {"this_property": ["Drawing of randomly displaced supercells: 2 s on 4 vCPUs (AMD EPYC).", "r²SCAN single point, 138 runs: from 6 s (30 atoms, 2×2×2 k-mesh) to 49 s (50 atoms, 8 k-points) on 4 vCPUs (AMD EPYC), summing to 45 min.", "r²SCAN single point, 8 runs (50 atoms, 12 k-points): 12 to 34 s each on 16 vCPUs, summing to 2.1 min.", "r²SCAN DFPT permittivity and Born charges with their ground state (10 atoms, 96 k-points, 10×10×10 k-mesh for the field's response in a reduced basis): 2.6 min on 16 vCPUs (AMD EPYC).", "phono3py and FourPhonon, phonon Boltzmann transport with three-phonon scattering and randomly sampled four-phonon processes, after a fit of force constants to given forces (10 atoms, 918 three-phonon q-points): 4.5 min on 16 vCPUs (Intel Xeon).", "Together these used 5.5 vCPU-hours."]}}